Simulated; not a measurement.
{"material": "amorphous Sn₄₀In₃₃Ge₂₇ oxide", "family": "amorphous oxide semiconductors", "design": {"base": "Sn", "second": "In", "second_percent": 33, "third": "Ge", "third_percent": 27, "fourth": null, "fourth_percent": 0}, "nominal_atomic_percent": {"Ge": 9.52, "In": 11.64, "O": 64.73, "Sn": 14.11}, "method": "One cell of this glass, which learned potentials quenched from the melt and DFT then relaxed. One cell's values scatter about the glass's. Springs kept the hot anions from pairing. So fast a quench leaves more disorder than a real glass has, and the composition may really crystallise or unmix. VASP then calculated the cells in r²SCAN+rVV10 at one k-point, without spin. A cell counts as relaxed if no force is over 0.15 eV/Å. A learned potential proposes how the ions follow a strain or a field, and directions in which it slides are pinned. That can leave one cell's modulus a fifth too high. The moduli are Voigt's averages, an upper bound. Neighbours are counted within 1.32 times the cation's usual distance to its three nearest anions, and their means are over the cations. The mean bond length averages each kind of bond's median. The formation energy is from the elements' crystals and molecules, whose runs had their own cutoff and k-meshes, with no correction. The electrons' responses are plain r²SCAN's. The spectrum is of independent electrons on a finer mesh, with the empty bands raised by HSE06's shift. Tauc's line is fitted where α is 30,000 to 200,000 per cm, and no gap is given where it ends well below the cells' lowest transitions. The index is at 633 nm, from ε∞ in a finite field, with that spectrum's dispersion.", "check_against_measurements": {"summary": "Against measurements on dense films and bulk glasses of oxides and oxynitrides, this method's mean error, and its root-mean-square error in a change, were: density 1% low and 5% (45 cases); Young's modulus 18% low and 21% (29 cases); index 1% high and 3% (34 cases); dielectric constant κ 3% low and 37% (76 cases); Tauc gap 13% low and 23% (31 cases, and 1 with no value). Over amorphous materials of all sorts, they were 1% high and 2% for 50 bond lengths, and 1% high and 13% for 53 coordination numbers. No formation energy or thermal conductivity was compared.", "properties": {"density": {"bar": "met", "least_change_taken_as_resolved": "12%"}, "Young's modulus": {"bar": "missed, with an error in a change of 21% (23% among films), against a bar of 11% and 64% for predicting no change", "least_change_taken_as_resolved": "26%"}, "refractive index": {"bar": "missed, with an error in a change of 4.1% among films, against a bar of 3.5% and 19% for predicting no change", "least_change_taken_as_resolved": "7%"}, "dielectric constant κ": {"bar": "missed, with an error in a change of 37% (45% among films), against a bar of 15% and 90% for predicting no change", "least_change_taken_as_resolved": "57%"}, "mean bond length": {"bar": "missed, with an error in a change of 2.7% among films, against a bar of 2% and 22% for predicting no change", "least_change_taken_as_resolved": "4%"}, "mean coordination number": {"bar": "missed, with an error in a change of 13% (15% among films), against a bar of 10% and 69% for predicting no change", "least_change_taken_as_resolved": "17%"}}}, "atoms_in_the_cell": {"Ge": 10, "In": 12, "O": 66, "Sn": 14}, "density_g_per_cm3": 6.129, "youngs_modulus_gpa": 103.713, "mean_coordination": 5.361, "mean_bond_length_angstrom": 2.033, "formation_energy_ev_per_atom": -1.758, "bulk_modulus_gpa": 97.718, "shear_modulus_gpa": 39.193, "failures": [], "structure_from_the_learned_potential": {"cubic_cell_side_angstrom": 10.975, "positions_angstrom": {"Ge": [[3.46, 6.018, 1.81], [9.294, 0.431, 5.445], [4.977, 0.872, 2.096], [7.137, 2.011, 0.105], [2.486, 5.551, 6.047], [0.358, 5.923, 1.116], [5.472, 8.403, 6.067], [2.877, 8.704, 0.343], [0.669, 8.32, 8.652], [7.492, 7.298, 0.18]], "In": [[10.879, 4.423, 4.29], [1.679, 0.984, 4.42], [0.559, 2.502, 7.277], [2.946, 10.596, 6.972], [0.045, 9.386, 1.91], [5.387, 4.936, 3.795], [4.66, 2.897, 6.242], [6.205, 9.9, 10.307], [4.212, 7.519, 8.968], [6.404, 4.583, 9.208], [10.318, 5.17, 8.797], [9.165, 0.013, 8.994]], "O": [[6.744, 8.698, 1.041], [1.184, 4.365, 5.879], [1.068, 9.143, 7.087], [2.267, 8.539, 9.485], [5.894, 2.975, 4.424], [5.606, 10.561, 3.018], [6.338, 7.24, 7.026], [4.576, 5.503, 9.628], [1.099, 1.9, 0.613], [2.304, 1.633, 6.3], [3.975, 4.332, 2.195], [7.058, 5.577, 5.086], [7.708, 0.452, 10.552], [0.522, 8.487, 3.772], [9.842, 7.744, 7.455], [4.252, 8.909, 7.295], [6.5, 1.972, 1.836], [10.231, 0.002, 0.673], [0.597, 7.616, 0.994], [8.986, 3.611, 4.823], [5.145, 6.539, 2.388], [9.48, 9.7, 5.459], [1.785, 10.06, 0.729], [5.88, 2.719, 10.091], [3.9, 3.004, 8.191], [10.762, 1.289, 8.921], [4.82, 0.562, 0.381], [1.018, 2.797, 3.151], [7.179, 8.106, 3.801], [10.797, 9.655, 9.487], [9.146, 2.781, 2.116], [0.697, 6.624, 9.009], [8.562, 6.757, 1.648], [6.35, 7.706, 9.625], [8.34, 0.861, 4.044], [7.602, 9.751, 8.402], [10.763, 1.367, 5.623], [8.34, 3.194, 10.662], [6.492, 3.607, 7.287], [8.823, 7.743, 10.091], [8.133, 5.611, 8.22], [1.791, 7.1, 5.579], [2.586, 0.488, 9.043], [3.024, 5.872, 7.676], [9.815, 6.421, 4.904], [1.821, 4.937, 0.978], [10.381, 5.214, 2.457], [0.237, 0.131, 3.173], [2.617, 10.116, 4.892], [4.355, 9.089, 10.485], [1.103, 3.853, 8.822], [3.196, 6.932, 0.336], [3.275, 3.05, 10.708], [2.418, 6.426, 3.154], [4.559, 7.971, 4.61], [3.478, 1.595, 2.686], [8.339, 0.903, 6.944], [4.823, 0.856, 6.318], [3.897, 4.716, 5.331], [7.124, 5.537, 10.972], [7.44, 4.606, 2.729], [6.532, 9.716, 5.72], [3.52, 8.825, 2.211], [10.232, 5.143, 10.912], [5.474, 0.253, 8.811], [9.774, 3.802, 7.36]], "Sn": [[10.756, 8.197, 5.679], [5.571, 8.563, 2.745], [4.209, 1.583, 9.64], [0.951, 0.268, 10.247], [2.923, 4.466, 9.19], [7.669, 2.656, 3.56], [2.552, 8.276, 4.01], [7.94, 7.703, 8.234], [8.087, 4.463, 6.456], [6.483, 0.108, 7.095], [8.644, 4.648, 1.08], [8.22, 6.485, 3.662], [2.492, 3.06, 1.603], [10.627, 1.538, 1.945]]}}, "structure_relaxed_by_dft": {"cubic_cell_side_angstrom": 10.932, "positions_angstrom": {"Ge": [[3.459, 5.988, 1.774], [9.279, 0.433, 5.413], [4.944, 0.863, 2.095], [7.115, 2.003, 0.107], [2.476, 5.539, 6.043], [0.37, 5.919, 1.095], [5.457, 8.352, 6.035], [2.849, 8.684, 0.331], [0.656, 8.28, 8.629], [7.473, 7.272, 0.189]], "In": [[10.836, 4.414, 4.286], [1.712, 0.994, 4.375], [0.588, 2.504, 7.243], [2.922, 10.537, 6.947], [0.013, 9.353, 1.89], [5.356, 4.92, 3.782], [4.583, 2.86, 6.211], [6.188, 9.864, 10.266], [4.196, 7.487, 8.949], [6.375, 4.566, 9.174], [10.27, 5.152, 8.759], [9.127, 0.03, 8.943]], "O": [[6.733, 8.684, 1.049], [1.17, 4.355, 5.886], [1.066, 9.119, 7.061], [2.256, 8.544, 9.443], [5.84, 2.939, 4.404], [5.574, 10.518, 3.034], [6.325, 7.189, 6.995], [4.565, 5.479, 9.63], [1.061, 1.909, 0.61], [2.34, 1.66, 6.253], [3.966, 4.298, 2.186], [7.026, 5.534, 5.078], [7.689, 0.443, 10.513], [0.502, 8.445, 3.74], [9.831, 7.689, 7.441], [4.237, 8.859, 7.263], [6.474, 1.956, 1.839], [10.153, 0.005, 0.668], [0.621, 7.615, 0.966], [8.947, 3.573, 4.799], [5.14, 6.516, 2.349], [9.443, 9.651, 5.468], [1.774, 10.054, 0.737], [5.856, 2.711, 10.055], [3.867, 3.025, 8.169], [10.724, 1.301, 8.87], [4.796, 0.562, 0.379], [1.01, 2.805, 3.146], [7.135, 8.066, 3.819], [10.737, 9.628, 9.447], [9.097, 2.782, 2.105], [0.723, 6.582, 9.0], [8.551, 6.752, 1.661], [6.334, 7.674, 9.589], [8.337, 0.852, 3.996], [7.584, 9.711, 8.344], [10.756, 1.355, 5.601], [8.325, 3.181, 10.612], [6.451, 3.55, 7.262], [8.811, 7.709, 10.052], [8.098, 5.579, 8.191], [1.771, 7.078, 5.552], [2.573, 0.489, 8.997], [3.038, 5.867, 7.663], [9.777, 6.399, 4.894], [1.825, 4.914, 0.932], [10.365, 5.196, 2.443], [0.235, 0.127, 3.17], [2.6, 10.068, 4.865], [4.351, 9.056, 10.457], [1.091, 3.839, 8.809], [3.175, 6.905, 0.303], [3.254, 3.017, 10.682], [2.405, 6.389, 3.122], [4.528, 7.909, 4.586], [3.433, 1.574, 2.688], [8.303, 0.933, 6.897], [4.79, 0.824, 6.287], [3.871, 4.701, 5.307], [7.097, 5.513, 0.013], [7.399, 4.592, 2.716], [6.517, 9.67, 5.686], [3.499, 8.792, 2.192], [10.189, 5.137, 10.862], [5.468, 0.267, 8.775], [9.744, 3.773, 7.32]], "Sn": [[10.73, 8.157, 5.657], [5.55, 8.532, 2.732], [4.19, 1.584, 9.59], [0.942, 0.282, 10.202], [2.893, 4.475, 9.204], [7.618, 2.639, 3.545], [2.534, 8.242, 3.973], [7.919, 7.67, 8.202], [8.045, 4.406, 6.441], [6.46, 0.112, 7.053], [8.621, 4.631, 1.08], [8.18, 6.454, 3.66], [2.461, 3.049, 1.603], [10.559, 1.525, 1.951]]}}, "run_times": ["melt and quench on the learned potential PET-MAD-S 1.6 (with VASP's single points, to correct its pressure), 6 runs (97 to 102 atoms): 2,485 to 4,567 s each on 16 vCPUs (AMD EPYC, Intel Xeon).", "r²SCAN+rVV10 relaxation in VASP, 6 runs (97 to 102 atoms): 420 to 5,155 s each on 16 vCPUs (AMD EPYC, Intel Xeon).", "r²SCAN response to a field in VASP, 4 runs (99 to 102 atoms): 1,383 to 2,061 s each on 16 vCPUs (AMD EPYC, Intel Xeon).", "r²SCAN+rVV10 force constants in VASP, 4 runs (99 to 102 atoms): 1,300 to 1,784 s each on 16 vCPUs (AMD EPYC, Intel Xeon).", "r²SCAN+rVV10 elastic constants in VASP, 6 runs (97 to 102 atoms): 1,238 to 3,409 s each on 16 vCPUs (AMD EPYC, Intel Xeon).", "HSE06 levels in VASP, 4 runs (99 to 102 atoms): 250 to 340 s each on 16 vCPUs (AMD EPYC, Intel Xeon).", "r²SCAN optical spectrum in VASP, 4 runs (99 to 102 atoms): 1,601 to 2,397 s each on 16 vCPUs (AMD EPYC, Intel Xeon)."]}